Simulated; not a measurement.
{"formula": "RbPuGe2Br8", "space_group": "P-1", "property": "relaxed structure and formation energy", "method": {"name": "r²SCAN+rVV10", "program": "dft", "known_error": "On compounds of Pa to Cm in our tests, with or without rVV10, it missed over 50 measured formation enthalpies by 0.07 to 0.08 eV per atom and 147 volumes by 2.2% on average."}, "notes": ["A learned potential took the relaxation's first steps, and DFT finished it. No distortion of lower symmetry was looked for, except any that an order of spins or orbitals brings, so the crystal may be unstable against one.", "The values with spin–orbit coupling rest on a further run, with no atom moved and the spins started along c. All the others leave it out. With Pa to Cm we haven't tested the coupling's effect on the formation energy against measurement, and it can differ much between functionals and between programs.", "The hull is built from a list of measured and predicted phases of these elements, in the same method. Most of those were relaxed by a learned potential and then loosely by DFT, which in a few left the potential's cell as it was.", "In our tests the cohesive energies of Th to Cm missed by up to 1 eV per atom.", "The density takes Pu's mass number as 244.", "A label such as Br1 counts that element's sites, in the structure's order.", "Our list of phases has no other structure of this formula, so none was compared.", "A partly filled 5f shell has several states in r²SCAN, and a calculation can end in one that is up to 0.1 eV per atom above the lowest, with another gap and another ranking of the magnetic orders.", "The moments on plutonium are the spins alone, without the orbital moment, which opposes the spin and is usually as large or larger. The real moments on plutonium, and their order, may be quite different, or they may vanish. With five 5f electrons plutonium's real moment is about 1 μB at most, and with six it is zero, so a larger spin here doesn't mean a larger real moment.", "Plutonium has no stable isotope, so this crystal is radioactive.", "With spin–orbit coupling a gap in r²SCAN+rVV10 is usually too narrow, so it needn't be nearer the real one than the gap without.", "r²SCAN+rVV10 can choose the wrong magnetic order, or give one to a crystal that really has none."], "structure": {"cell": {"a": 6.417, "b": 7.075, "c": 9.404, "alpha": 97.54, "beta": 85.83, "gamma": 91.8}, "sites": [["Rb", "1a", 0, 0, 0], ["Pu", "1b", 0, 0, 0.5], ["Ge", "2i", 0.4774, 0.5187, 0.2547], ["Br", "2i", 0.2573, 0.1608, 0.2847], ["Br", "2i", 0.2485, 0.6562, 0.4793], ["Br", "2i", 0.247, 0.6055, 0.0783], ["Br", "2i", 0.271, 0.1518, 0.7183]], "relaxed_in": "r²SCAN+rVV10", "before_relaxation": {"source": "a calculated one from the Alexandria database", "space_group": "P-1", "cell": {"a": 6.796, "b": 7.32, "c": 9.837, "alpha": 92.98, "beta": 90.4, "gamma": 95.56}, "sites": [["Rb", "1a", 0, 0, 0], ["Pu", "1b", 0, 0, 0.5], ["Ge", "2i", 0.4469, 0.5523, 0.2811], ["Br", "2i", 0.2328, 0.1815, 0.2988], ["Br", "2i", 0.2347, 0.6818, 0.4751], ["Br", "2i", 0.2623, 0.627, 0.0801], ["Br", "2i", 0.2733, 0.1366, 0.7165]]}}, "values": {"formation_energy_eV_per_atom": -1.207, "energy_above_hull_meV_per_atom": 77, "cohesive_energy_eV_per_atom": 3.25, "band_gap_eV": 1.04, "gap_is_direct": false, "least_direct_gap_eV": 1.05, "density_g_per_cm3": 4.38, "volume_Å3_per_atom": 35.17, "magnetic_order": "ferromagnetic", "kind_of_order_is_decided_in_this_method": true, "net_moment_μB_per_formula_unit": 5.0, "formation_energy_with_spin_orbit_eV_per_atom": -1.195, "band_gap_with_spin_orbit_eV": 0.91, "dimensions_of_bonding": 3, "is_polar": false, "nearest_neighbours_Å": {"Ge–Br": 2.45, "Pu–Br": 2.85, "Rb–Br": 3.3}, "neighbours": {"Rb": "6 Br (2 at 3.30, 2 at 3.34 and 2 at 3.44 Å)", "Pu": "6 Br (2 at 2.85, 2 at 2.87 and 2 at 2.93 Å) [PuBr₆ octahedron, angles 85 to 95°]", "Ge": "4 Br at 2.45 to 2.90 Å [GeBr₄, with angles of 86 to 167°]", "Br1 and Br4": "1 Pu at 2.85 to 2.87 Å, 1 Ge at 2.79 to 2.90 Å and 1 Rb at 3.30 to 3.34 Å", "Br2": "1 Ge at 2.58 Å and 1 Pu at 2.93 Å", "Br3": "1 Ge at 2.45 Å and 1 Rb at 3.44 Å"}, "lowest_mixture_of_other_formulas": [{"formula": "RbGe2Br5", "space_group": "Ima2", "share_of_atoms": 0.667, "formation_energy_eV_per_atom": -0.959, "structure_is_by_analogy": true}, {"formula": "PuBr3", "space_group": "C2/m", "share_of_atoms": 0.333, "formation_energy_eV_per_atom": -1.936, "structure_is_from": "the Materials Project"}], "energy_above_that_mixture_meV_per_atom": 77}, "notes_on_the_results": {"notes": ["The lowest orders that were compared lie within 1 meV per magnetic atom of each other, so in this method the crystal would order only below about 10 K, if at all, unless other pairs of spins couple more strongly.", "Through its 6 Br, Pu shares corners with 6 Ge. Through its 4 Br, Ge shares corners with 3 Pu. That count leaves out Rb.", "The formation energy is relative to bcc Rb, distorted δ-Pu (not its usual form, antiferromagnetic in r²SCAN+rVV10, unlike the real metal), diamond Ge and solid Br₂.", "The band gap is indirect, from Γ to a point near k = (−0.39, 0.39, 0.03). Both edges of the gap belong to the majority spin. The least direct gap within one spin lies at a point near k = (−0.33, 0.35, 0.1). r²SCAN puts the filled 5f levels of plutonium too high and the empty ones too low, so the real gap may be much wider than r²SCAN's, as it was by 1.5 to 2 eV in our tests of three dioxides. Here k is in the reciprocal axes of the conventional cell."]}, "run_times": {"relaxation_and_ground_state": ["The learned potential PET-OMat, first guess at the structure, which DFT may not use (12 atoms): 13 s on 4 vCPUs (AMD EPYC).", "r²SCAN+rVV10 single point, 18 runs (spin-polarised): from 12 s (12 atoms, 24 k-points, light settings) to 2.5 min (24 atoms, 32 k-points, light settings) on 16 vCPUs, summing to 15 min.", "r²SCAN+rVV10 relaxation, 5 runs (spin-polarised): from 95 s (12 atoms, 24 k-points, 2 steps) to 14 min (12 atoms, 24 k-points, 30 steps) on 16 vCPUs, summing to 23 min.", "r²SCAN+rVV10 single point with band energies, 3 runs (12 atoms, spin-polarised): from 33 s (18 k-points, bands at 21 k-points) to 66 s (96 k-points, bands at 116 k-points) on 16 vCPUs (AMD EPYC), summing to 2.7 min.", "r²SCAN+rVV10+SOC single point with band energies, 2 runs (12 atoms, 18 k-points): 2.1 min (bands at 21 k-points) and 12 min (with a search for the band edges over many further k-points) on 16 vCPUs.", "Together these used 15 vCPU-hours."]}}